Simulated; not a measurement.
{"formula": "SrAlSi", "space_group": "P6_3/mmc", "property": "relaxed structure and formation energy", "method": {"name": "r²SCAN", "program": "dft", "known_error": "On alloys and other crystals with few anions or none in our tests, it missed measured formation enthalpies by 0.05 eV per atom and volumes by 1.5% on average. Its competing phases and elements may have used any of our builds. Put on one zero, their energies agreed within 0.13 meV per atom in nine of ten, but about one magnetic run in fifty ended in another state."}, "notes": ["A learned potential took the relaxation's first steps, and DFT finished it. No distortion of lower symmetry was looked for, except any that an order of spins or orbitals brings, so the crystal may be unstable against one.", "The hull is built from a list of measured and predicted phases of these elements, in the same method. Most of those were relaxed by a learned potential and then loosely by DFT, which in a few left the potential's cell as it was.", "The states at the Fermi level are averaged over about 0.1 eV.", "A label such as Sr1 counts that element's sites, in the structure's order.", "The formation energy is relative to fcc Sr (ferromagnetic in r²SCAN, unlike the real metal; the moments lower that metal by about 8 meV per Sr atom), fcc Al and diamond Si."], "caution": "Some of these results are doubtful; see the notes after them.", "values": {"formation_energy_eV_per_atom": -0.463, "energy_above_hull_meV_per_atom": 0, "cohesive_energy_eV_per_atom": 3.81, "band_gap_eV": 0.0, "states_at_fermi_level_per_eV_per_atom": 0.41, "unenhanced_sommerfeld_coefficient_mJ_per_K2_per_mol_of_atoms": 0.97, "density_g_per_cm3": 3.17, "volume_Å3_per_atom": 24.94, "magnetic_order": "none", "dimensions_of_bonding": 3, "is_polar": false, "nearest_neighbours_Å": {"Al–Si": 2.46, "Sr–Al": 3.38, "Sr–Si": 3.38}, "neighbours": {"Sr1": "6 Si at 3.38 Å and 6 Al at 3.47 Å", "Sr2": "6 Al at 3.38 Å and 6 Si at 3.47 Å", "Al": "3 Si at 2.46 Å and 6 Sr (3 at 3.38 and 3 at 3.47 Å)", "Si": "3 Al at 2.46 Å and 6 Sr (3 at 3.38 and 3 at 3.47 Å)"}, "lowest_mixture_of_other_formulas": [{"formula": "Sr3Al2Si2", "space_group": "Immm", "share_of_atoms": 0.583, "formation_energy_eV_per_atom": -0.483, "structure_is_from": "the Materials Project"}, {"formula": "SrAl2Si2", "space_group": "P-3m1", "share_of_atoms": 0.417, "formation_energy_eV_per_atom": -0.357, "structure_is_from": "the Materials Project"}], "energy_above_that_mixture_meV_per_atom": -32}, "measured": ["Measured on SrAlSi (phase not stated): Sommerfeld coefficient 1.8 mJ/(K²·mol of atoms).", "Measured on SrAlSi (phase not stated): band gap 0 eV (a metal, no gap)."], "structure": {"cell": {"a": 4.25, "c": 19.133}, "sites": [["Sr", "2a", 0, 0, 0], ["Sr", "2b", 0, 0, 0.25], ["Al", "4f", "1/3", "2/3", 0.1283], ["Si", "4f", "1/3", "2/3", 0.6217]], "relaxed_in": "r²SCAN", "before_relaxation": {"source": "a calculated one from the Alexandria database", "space_group": "P6_3/mmc", "cell": {"a": 4.255, "c": 19.123}, "sites": [["Sr", "2a", 0, 0, 0], ["Sr", "2b", 0, 0, 0.25], ["Al", "4f", "1/3", "2/3", 0.1291], ["Si", "4f", "1/3", "2/3", 0.6207]]}}, "notes_on_the_results": {"notes": ["Another structure of this formula, one from the Materials Project in space group P-6m2, lies 3 meV per atom below the crystal, which counts as a tie, and has nearly the same volume.", "No lower state came from starting with parallel or opposed spins."]}, "run_times": {"relaxation_and_ground_state": ["The learned potential PET-MAD, first guess at the structure, which DFT may not use (12 atoms): 12 s on 4 vCPUs (AMD EPYC).", "r²SCAN single point, 7 runs (12 atoms): from 8 s (128 k-points, light settings) to 22 s (128 k-points, spin-polarised, light settings) on 4 vCPUs (AMD EPYC), summing to 1.8 min.", "r²SCAN single point, 2 runs (24 atoms, 64 k-points, spin-polarised, light settings): 14 to 15 s each on 16 vCPUs (AMD EPYC).", "r²SCAN relaxation (12 atoms, 162 k-points, 5 steps): 10 s on 16 vCPUs (AMD EPYC).", "r²SCAN single point with band energies (12 atoms, 162 k-points, bands at 96 k-points): 9 s on 16 vCPUs (AMD EPYC).", "Together these used 21 vCPU-minutes."]}}